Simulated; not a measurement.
{"formula": "Al2O3", "space_group": "R-3c", "property": "a dopant's or impurity's charge states, levels and formation energy", "of": {"defect": "interstitial Cl"}, "series": ["Guests between the atoms in Al2O3 (R-3c)", "Cl between the atoms in different crystals"], "results": {"r²SCAN": {"method": {"name": "r²SCAN supercell at one k-point, searched from several starting structures in PBEsol, with more supplied afterwards, corrected for its size, and set against HSE06's band edges, with the energies of the states that are stable or nearly so from a larger supercell of 190 atoms", "program": "VASP 6.6.1 for the supercells and the alignment of the band edges, and our DFT code for the host's permittivities, gap in HSE06 and competing phases, with our own scripts for the search, the relaxations and the size correction", "known_error": "As it's run here, against 10 measured levels of interstitials (all in Si or Ge), this method was 0.08 eV off on average, or 7% of the gap (18% at worst), where guessing mid-gap is 27% off. Any that it didn't find in the gap (2) count as at its edge. That passed our mark. The tests of the method as it's run here weren't blind: the calculation, and our rules for which values count, were refined after results on those cases had been seen, though nothing was fitted to them. Formation energies were checked only for 8 interstitial 3d metals in Si, and were 0.43 eV (16%) from measured ones on average, and mostly too low.", "formation_energies": "They are VASP's, all lowered by 0.09 eV, which is our DFT code's difference from it on single points at a charge of −1, each with its own elements. That is because VASP's PAW files here are lighter. At a charge of +5 the shifted energy still lies about 0.11 eV above our DFT code's."}, "values": {"host_band_gap_in_HSE06_eV": 8.11, "stable_charges": [3, 1, -1], "further_charges_may_be_stable": true, "transition_levels": [{"charges": "+3/+1", "above_valence_band_eV": 1.83, "below_conduction_band_eV": 6.28}, {"charges": "+1/-1", "above_valence_band_eV": 3.9, "below_conduction_band_eV": 4.21}], "formation_energy_with_fermi_level_at_valence_band_top_eV": {"+3": 3.26, "+2": 5.92, "+1": 6.92, "0": 11.0, "-1": 14.72}, "formation_energy_with_fermi_level_in_mid_gap_eV": 10.67, "growth_for_these_energies": {"favours_the_defect": "most", "chemical_potentials_from_elements_at_0_K_eV": {"Cl": -1.2}, "in_equilibrium_with": ["Cl₂ gas at 1000 K and 1 bar"]}, "capture_of_a_carrier": {"charge_before": 0, "captures": "electron", "zero_phonon_line_eV": 4.39, "relaxation_energy_eV": 2.67, "mean_phonon_energy_meV": 86, "huang_rhys_factor": 31.2, "classical_barrier_to_nonradiative_capture_eV": 0.28, "emission_peak_if_radiative_eV": 1.72, "emission_width_at_300_K_eV": 1.17}}, "bader_charges": {"method": "Bader's partition of r²SCAN's density in our DFT code, on VASP's structures and spins, in units of e. They are usually much smaller than formal charges.", "by_the_cell's_charge": {"+5": {"guest": 1.99, "nearest_neighbours": [{"element": "O", "count": 3, "mean_charge": -1.05, "in_the_perfect_crystal": -1.73}]}, "+3": {"guest": 0.89, "nearest_neighbours": [{"element": "O", "count": 3, "mean_charge": -1.2, "in_the_perfect_crystal": -1.73}]}, "+1": {"guest": -0.94, "nearest_neighbours": [{"element": "Al", "count": 4, "mean_charge": 2.59, "in_the_perfect_crystal": 2.6}, {"element": "O", "count": 1, "mean_charge": -0.91, "in_the_perfect_crystal": -1.73}]}, "−1": {"guest": -0.96, "nearest_neighbours": [{"element": "Al", "count": 4, "mean_charge": 2.58, "in_the_perfect_crystal": 2.6}, {"element": "O", "count": 1, "mean_charge": -1.71, "in_the_perfect_crystal": -1.73}]}}}, "second_code": {"method": "Our DFT code repeated the stable states in r²SCAN as single points on VASP's structures and spins, with its own PAW files and its own energies of the elements. It then searched each for a lower electronic state, with the spin free and the atoms held. The structures, the band edges, any change in a larger supercell and any hydrogen-like estimate are taken from the first calculation, so those aren't checked.", "levels_above_valence_band": {"(+3/+1)": {"VASP_eV": 1.83, "dft_eV": 1.82, "difference_as_percent_of_the_gap": -0.1}, "(+1/−1)": {"VASP_eV": 3.9, "dft_eV": 3.9, "difference_as_percent_of_the_gap": 0.0}}, "formation_energy_from_the_elements_in_mid_gap": {"VASP_eV": 9.55, "dft_eV": 9.47, "difference_as_percent": -0.9}, "search_by_charge": {"+5": "It found no state more than 0.05 eV lower.", "+3": "It found no state more than 0.05 eV lower.", "+1": "It found no state more than 0.05 eV lower.", "−1": "It found no state more than 0.05 eV lower."}}, "g0w0": {"method": "Our DFT code ran G₀W₀ from r²SCAN, without spin–orbit coupling, on the host's own cell, with a k-mesh of 3×3×3, and on the defect's closed shells, with the supercell's 80 sites and one k-point. A closed shell's quasiparticle gives the level with the atoms held, and our own code corrects that for the cell's size, taking its charge as a point. VASP's energy of the relaxation that follows is added where an electron leaves, and subtracted where one arrives. A level that takes several electrons at once is the mean of its steps. These levels weren't converged in the cell's size or checked against measurements, and a d or f level can depend strongly on the functional from which G₀W₀ starts.", "host's_gap_eV": 9.68, "levels": {"(+3/+1)": {"r²SCAN's_level_as_percent_of_HSE06's_gap": 23, "G₀W₀'s_level_above_its_valence_band_eV": 2.08, "as_percent_of_its_gap": 21, "steps": [{"from_charge": 3, "to_charge": 2, "G₀W₀'s_level_with_the_atoms_held_eV": 5.85, "r²SCAN's_relaxation_energy_eV": 2.89, "change_in_a_larger_supercell_eV": 0.29}, {"from_charge": 1, "to_charge": 2, "G₀W₀'s_level_with_the_atoms_held_eV": 0.07, "r²SCAN's_relaxation_energy_eV": 1.05, "change_in_a_larger_supercell_eV": -0.2}]}, "(+1/−1)": {"r²SCAN's_level_as_percent_of_HSE06's_gap": 48, "G₀W₀'s_level_above_its_valence_band_eV": 4.4, "as_percent_of_its_gap": 45, "steps": [{"from_charge": 1, "to_charge": 0, "G₀W₀'s_level_with_the_atoms_held_eV": 8.94, "r²SCAN's_relaxation_energy_eV": 4.01, "change_in_a_larger_supercell_eV": 0.02}, {"from_charge": -1, "to_charge": 0, "G₀W₀'s_level_with_the_atoms_held_eV": 1.71, "r²SCAN's_relaxation_energy_eV": 2.02, "change_in_a_larger_supercell_eV": 0.12}]}}}}, "HSE06": {"method": {"name": "HSE06 supercell at one k-point, with the atoms relaxed from where r²SCAN left them after a search in PBEsol, and from the structures that were supplied afterwards, and corrected for its size, with r²SCAN's changes of energy in a larger supercell of 190 atoms", "program": "Our DFT code, after the semilocal runs in VASP 6.6.1, with our own scripts for the search, the relaxations and the size correction", "known_error": "As it's run here, against 9 measured levels of interstitials (all in Si or Ge), this method was 0.13 eV off on average, or 12% of the gap (28% at worst), where guessing mid-gap is 26% off. Any that it didn't find in the gap (2) count as at its edge. That missed our pass mark, since it lacked over a fifth of the levels. It gave no value for 1 more. The tests of the method as it's run here weren't blind: the calculation, and our rules for which values count, were refined after results on those cases had been seen, though nothing was fitted to them."}, "values": {"host_band_gap_eV": 8.12, "stable_charges": null, "transition_levels": [{"charges": "+5/+3", "above_valence_band_eV": null, "below_conduction_band_eV": null}, {"charges": "+3/+1", "above_valence_band_eV": 1.65, "below_conduction_band_eV": 6.47}, {"charges": "+1/-1", "above_valence_band_eV": 3.85, "below_conduction_band_eV": 4.27}]}}, "DD-RSH-CAM": {"method": {"name": "DD-RSH-CAM supercell at one k-point, with the atoms relaxed from where r²SCAN left them after a search in PBEsol, and from the structures that were supplied afterwards, and corrected for its size, with r²SCAN's changes of energy in a larger supercell of 190 atoms", "program": "Our DFT code, after the semilocal runs in VASP 6.6.1, with our own scripts for the search, the relaxations and the size correction", "known_error": "As it's run here, against 9 measured levels of interstitials (all in Si or Ge), this method was 0.23 eV off on average, or 20% of the gap (54% at worst), and mostly too high, where guessing mid-gap is 26% off. Any that it didn't find in the gap (2) count as at its edge. That missed our pass mark, since it lacked over a fifth of the levels. It gave no value for 1 more. The tests of the method as it's run here weren't blind: the calculation, and our rules for which values count, were refined after results on those cases had been seen, though nothing was fitted to them."}, "values": {"host_band_gap_eV": 9.99, "stable_charges": null, "transition_levels": [{"charges": "+5/+3", "above_valence_band_eV": null, "below_conduction_band_eV": null}, {"charges": "+3/+1", "above_valence_band_eV": 2.68, "below_conduction_band_eV": 7.31}, {"charges": "+1/-1", "above_valence_band_eV": 5.21, "below_conduction_band_eV": 4.78}]}}}, "agreement": "This defect has no settled list of stable charges in HSE06 or DD-RSH-CAM, so the functionals aren't compared on those, or on whether it has donor or acceptor levels. Of the levels that can be compared, (+3/+1) differs most: r²SCAN, HSE06 and DD-RSH-CAM put it 23%, 20% and 27% of the way up their gaps, and differ by 7% of the gap. Levels that aren't settled in HSE06 and DD-RSH-CAM are left out of this comparison, and may differ more. These results aren't independent: they share the structures that were supplied, the hybrids otherwise start from r²SCAN's structures and spins, or from each other's, and try no other charge, and r²SCAN takes HSE06's band edges.", "formation_energy_from_the_elements_in_mid_gap": {"about": "The guest comes from its element at 0 K, and any atom that it replaces returns to its own, so no compound limits their chemical potentials. The Fermi level is in the middle of HSE06's gap, and each method has its own lowest charge there. The elements have r²SCAN's structures and magnetic orders in each method, but for weak moments and moves worth under 0.05 eV, and any change that r²SCAN found in a larger supercell is added in each. Unless it's noted otherwise, the r²SCAN and rev-vdW-DF2 values are VASP's, shifted by our DFT code's difference from it on single points in r²SCAN. The HSE06 value comes from the same code and supercells as its levels, with no dispersion forces. The rev-vdW-DF2 value comes from single points in VASP on r²SCAN's structures and spins, at each charge within 0.5 eV of the lowest in r²SCAN. HSE06's and rev-vdW-DF2's formation energies haven't been checked against measurements.", "r²SCAN": {"program": "VASP, shifted towards our DFT code", "charge": -1, "energy_eV": 9.47}, "HSE06": {"no_value": "It isn't settled in this method."}, "rev-vdW-DF2": {"program": "VASP, shifted towards our DFT code", "charge": -1, "energy_eV": 9.15}, "agreement": {"on_the_sign": "they agree", "spread_eV": 0.32, "spread_as_percent_of_the_mean_size": 3}}, "explaining_quantities": {"about": "These are for the first supercell, and the charges that came out stable, except those whose energy is only an estimate. Each functional relaxes from the last one's structure, and stops once it's predicted to gain under 8 meV more (16 in r²SCAN, after its first step), so distances may be a few hundredths of an Å off its own minimum, or still the last one's. One k-point can split bonds that should be equal, by as much as 6% for a soft centre in a narrow gap, and so a splitting of that size doesn't show a real distortion. A guest's move off its site may be false too. Orbitals are Kohn–Sham ones at the supercell's one k-point, which misses the band edges, and count from that functional's own valence-band top with no correction for the cell's charge, so they aren't transition levels. The nearest atoms needn't all be bonded.", "host_band_edges_on_r²SCAN's_structure_with_the_mean_potentials_aligned": {"r²SCAN": {"valence_band_top_eV": 0.0, "conduction_band_bottom_eV": 7.15}, "HSE06": {"valence_band_top_eV": -0.88, "conduction_band_bottom_eV": 7.23}}, "host_static_permittivity_in_r²SCAN_principal_values": [9.4, 9.4, 11.4], "r²SCAN": {"moments_and_shares": "within VASP's atomic spheres", "by_charge": {"+5": {"is_settled": false, "nearest_atoms_Å": {"O": [1.51, 1.52, 1.52, 2.4]}, "largest_move_of_a_host_atom_Å": 1.68, "the_cell's_moment_μB": 0, "highest_filled_orbital": {"eV": -0.24, "percent_on_the_guest": 0}, "lowest_empty_orbital": {"eV": 4.62, "percent_on_the_guest": 45}}, "+3": {"nearest_atoms_Å": {"O": [1.76, 1.76, 1.78, 2.77]}, "largest_move_of_a_host_atom_Å": 1.47, "the_cell's_moment_μB": 0, "highest_filled_orbital": {"eV": 0.66, "percent_on_the_guest": 20}, "lowest_empty_orbital": {"eV": 4.22, "percent_on_the_guest": 45}}, "+1": {"nearest_atoms_Å": {"Al": [2.13, 2.15, 2.27, 2.28], "O": [2.5, 2.61]}, "largest_move_of_a_host_atom_Å": 2.42, "the_cell's_moment_μB": 0, "highest_filled_orbital": {"eV": 0.45, "percent_on_the_guest": 4}, "lowest_empty_orbital": {"eV": 6.03, "percent_on_the_guest": 0}}, "-1": {"no_atom_moved_in_this_functional": true, "nearest_atoms_Å": {"Al": [2.15, 2.16, 2.27, 2.31], "O": [2.62]}, "largest_move_of_a_host_atom_Å": 2.77, "the_cell's_moment_μB": 0, "highest_filled_orbital": {"eV": 1.28, "percent_on_the_guest": 0}, "lowest_empty_orbital": {"eV": 7.93, "percent_on_the_guest": 1}}}}, "HSE06": {"moments_and_shares": "Hirshfeld's and Voronoi's, in our DFT code", "by_charge": {"+5": {"is_settled": false, "nearest_atoms_Å": {"O": [1.5, 1.5, 1.5, 2.4]}, "largest_move_of_a_host_atom_Å": 1.68, "the_cell's_moment_μB": 0, "highest_filled_orbital": {"eV": -0.27, "percent_on_the_guest": 0}, "lowest_empty_orbital": {"eV": 6.23, "percent_on_the_guest": 46}}, "+3": {"is_settled": false, "nearest_atoms_Å": {"O": [1.74, 1.74, 1.75, 2.77]}, "largest_move_of_a_host_atom_Å": 1.48, "the_cell's_moment_μB": 0, "highest_filled_orbital": {"eV": 0.99, "percent_on_the_guest": 15}, "lowest_empty_orbital": {"eV": 5.78, "percent_on_the_guest": 45}}, "+1": {"is_settled": false, "nearest_atoms_Å": {"Al": [2.13, 2.14, 2.28, 2.28], "O": [2.5, 2.62]}, "largest_move_of_a_host_atom_Å": 2.42, "the_cell's_moment_μB": 0, "highest_filled_orbital": {"eV": 0.5, "percent_on_the_guest": 5}, "lowest_empty_orbital": {"eV": 8.66, "percent_on_the_guest": 1}}, "-1": {"is_settled": false, "nearest_atoms_Å": {"Al": [2.16, 2.16, 2.27, 2.31], "O": [2.62]}, "largest_move_of_a_host_atom_Å": 2.77, "the_cell's_moment_μB": 0, "highest_filled_orbital": {"eV": 1.23, "percent_on_the_guest": 0}, "lowest_empty_orbital": {"eV": 8.91, "percent_on_the_guest": 1}}}}, "DD-RSH-CAM": {"moments_and_shares": "Hirshfeld's and Voronoi's, in our DFT code", "by_charge": {"+5": {"is_settled": false, "nearest_atoms_Å": {"O": [1.48, 1.48, 1.48, 2.43]}, "largest_move_of_a_host_atom_Å": 1.67, "the_cell's_moment_μB": 0, "highest_filled_orbital": {"eV": -0.3, "percent_on_the_guest": 2}, "lowest_empty_orbital": {"eV": 8.84, "percent_on_the_guest": 45}}, "+3": {"is_settled": false, "nearest_atoms_Å": {"O": [1.73, 1.73, 1.75, 2.79]}, "largest_move_of_a_host_atom_Å": 1.5, "the_cell's_moment_μB": 0, "highest_filled_orbital": {"eV": 1.38, "percent_on_the_guest": 16}, "lowest_empty_orbital": {"eV": 7.95, "percent_on_the_guest": 45}}, "+1": {"is_settled": false, "nearest_atoms_Å": {"Al": [2.13, 2.15, 2.28, 2.3], "O": [2.5, 2.63]}, "largest_move_of_a_host_atom_Å": 2.4, "the_cell's_moment_μB": 0, "highest_filled_orbital": {"eV": 0.46, "percent_on_the_guest": 7}, "lowest_empty_orbital": {"eV": 10.97, "percent_on_the_guest": 1}}, "-1": {"is_settled": false, "nearest_atoms_Å": {"Al": [2.16, 2.17, 2.28, 2.32], "O": [2.63]}, "largest_move_of_a_host_atom_Å": 2.76, "the_cell's_moment_μB": 0, "highest_filled_orbital": {"eV": 1.19, "percent_on_the_guest": 1}, "lowest_empty_orbital": {"eV": 10.87, "percent_on_the_guest": 1}}}}}, "structure": {"host": {"relaxed_in": "r²SCAN", "relaxed_by": "our DFT code", "cell": {"a": 4.759, "c": 12.996}, "sites": [["Al", "12c", 0, 0, 0.1481], ["O", "18e", 0.3064, 0, 0.25]], "starting_structure": "a measured one from the Crystallography Open Database"}, "defect_in_r²SCAN": {"supercell_vectors_Å": [[-4.759, -8.244, 0.0], [-9.519, 0.0, 0.0], [-4.759, -2.748, -8.664]], "the_16_nearest_atoms_from_the_guest_by_charge_Å": {"+5, not settled": [["O", -0.76, 1.17, 0.59], ["O", -0.64, -1.25, 0.59], ["O", 1.4, 0.07, 0.59], ["O", 0.74, -1.49, -1.73], ["O", 0.92, 1.39, -1.73], ["O", -1.66, 0.11, -1.73], ["Al", 0.0, 0.0, -2.51], ["Al", 0.06, -2.84, -0.44], ["Al", 2.42, 1.47, -0.44], ["Al", -2.49, 1.36, -0.44], ["Al", 2.39, -1.46, 1.45], ["Al", 0.07, 2.8, 1.45], ["Al", -2.46, -1.34, 1.45], ["O", 0.94, -1.38, 2.73], ["O", 0.73, 1.51, 2.73], ["O", -1.67, -0.12, 2.73]], "+3": [["O", 1.76, -0.01, -0.02], ["O", -0.88, 1.52, -0.01], ["O", -0.88, -1.54, 0.0], ["O", 0.73, 1.52, 2.2], ["O", -1.68, -0.13, 2.2], ["O", 0.95, -1.4, 2.2], ["Al", 0.0, 0.0, 2.78], ["O", 0.95, 1.39, -2.22], ["O", 0.73, -1.52, -2.23], ["O", -1.68, 0.12, -2.23], ["Al", 0.0, 0.0, -2.81], ["Al", 0.02, 2.8, 0.9], ["Al", 2.41, -1.43, 0.89], ["Al", -2.44, -1.38, 0.89], ["Al", 2.41, 1.42, -0.92], ["Al", 0.02, -2.8, -0.92]], "+1": [["Al", -1.89, 0.03, -0.99], ["Al", 0.9, 1.67, 1.02], ["Al", 0.83, -1.39, 1.6], ["Al", 0.76, -1.52, -1.52], ["O", 2.29, -0.83, 0.56], ["O", 0.08, -2.61, -0.01], ["O", -0.92, -1.26, -2.19], ["O", -0.93, 1.27, -2.19], ["O", -0.66, 1.44, 2.21], ["O", 1.69, -0.02, -2.14], ["O", 1.48, 0.21, 2.31], ["O", -0.87, -1.46, 2.19], ["O", -2.37, 1.49, -0.01], ["O", -0.14, 2.8, 0.04], ["O", -2.56, -1.36, -0.02], ["O", 2.44, 1.6, 0.03]], "-1": [["Al", -1.91, 0.06, -0.99], ["Al", 0.75, 1.71, 1.08], ["Al", 0.82, -1.28, 1.69], ["Al", 0.73, -1.53, -1.56], ["O", 0.01, -2.61, -0.1], ["O", 1.58, 0.04, -2.2], ["O", -0.98, -1.22, -2.21], ["O", 1.26, 0.37, 2.39], ["O", -0.99, 1.31, -2.19], ["O", 2.42, -0.84, 0.96], ["O", -0.92, -1.43, 2.17], ["O", -0.82, 1.51, 2.21], ["O", 2.3, 1.59, 0.03], ["O", -0.24, 2.84, 0.03], ["O", -2.44, 1.52, -0.03], ["O", -2.6, -1.33, -0.04]]}}}, "notes": {"on all the methods": ["Charges from +5 to −1 were calculated, in a supercell of 80 atoms whose images lie 9.5 Å apart. There, at one mean-value k-point, away from Γ, VASP relaxed 127 defect structures with PBEsol, and then, with r²SCAN, the best at each charge that the defect held. A relaxation stops, often at its first step in the second functional, once it is predicted to gain under 4 meV more in the first or 8 meV in the second (16 after its first step), and that gain is counted. One that runs out of steps may have up to 50 meV left. The size correction (after Kumagai and Oba) uses a static permittivity of 9.4 to 11.4 by axis. Of the structures in PBEsol, 84 began from random places, at charges of +5, +4, +3, +2, +1, 0 and −1. Where PBEsol left other forms near the best there, the lowest few were relaxed in r²SCAN too. Last, eight in PBEsol began from the best structure of a nearby charge. That stage, with its finds carried to nearby charges, lowered the first supercell's own state by 1.74 eV at +5, 1.00 eV at +4, 0.89 eV at +3, 0.63 eV at +1, 0.11 eV at 0 and 0.37 eV at −1. After all that, three more structures were supplied, since other runs of ours suggested a lower state or a further stable charge. At +1, 0 and −1 there were three that we had reached by relaxations, at this charge or others, from a structure that a separate search of ours by DFT had found for the same defect in another supercell. Each was relaxed in r²SCAN in the first supercell and, if it was sound there, in the larger one, which decides. That lowered r²SCAN's own state by 0.33 eV at +1, 0.34 eV at 0 and 0.22 eV at −1. Each form that we had reached so was also tried in PBEsol at any nearby charge where it seemed promising, and only the best were supplied.", "But for what was supplied, only its likeliest places and some random ones were calculated, so a lower one may have been missed.", "A guest that takes a host atom's site, and leaves that atom between the others, can count as this defect too, but the search often misses such forms. The values aren't compared with those of the two as separate defects, which may cost less.", "At a charge of +1 and −1 it has in effect taken one O's site in the first supercell, so the atom without a site is the host's.", "Only the nearest neighbours are listed, so longer bonds may be left out.", "Every value leaves out spin–orbit coupling, which in r²SCAN hardly changes the host's gap.", "The host was relaxed with its symmetry kept. On a coarser k-mesh that both codes took, VASP's gap with the supercell's PAW files differs from our DFT code's in HSE06 by −0.025 eV (−0.3%), and in DD-RSH-CAM by −0.117 eV (−1.2%). The conduction-band bottom is set by our DFT code's gap, so depths below it from VASP's cells would change by as much against VASP's own.", "DD-RSH-CAM's share of exact exchange comes from the electronic permittivity in r²SCAN, and wasn't made self-consistent. Fitted to the screening in the random-phase approximation on r²SCAN's bands, its inverse range is 1.56 Å⁻¹.", "The search can still miss a lower structure. In 91 settled defects of a random sample, twelve further random starting structures at each charge that they held lowered the least energy at some Fermi level by over 0.1 eV in 11, in r²SCAN's first supercell. The median of those falls was 0.4 eV (17% of the gap), and the largest 1.9 eV. Counting unstable charges too, 27 of 424 states fell by over 0.1 eV. This record's values include no such further random structures.", "At a charge of 0 and −1, the stage with random starts replaced the search's earlier state, for a gain of under 0.5 eV. That earlier state didn't go on to any larger supercell or hybrid, where it could be the lower. ", "To scale any error here, 0.1 eV is 1.2% of this crystal's gap in HSE06. The tests and other runs of ours that the methods' notes cite mostly used earlier builds of the programs."], "on r²SCAN": ["Aligned by the mean electrostatic potential, HSE06's valence-band top lies 0.88 eV below r²SCAN's, and its conduction-band bottom 0.07 eV above r²SCAN's, whose gap is 7.15 eV with the supercell's settings. Unless it is said below, a deep level stays put while those edges move, so its depth changes by that edge's shift.", "With r²SCAN, VASP also relaxed the states that are stable or nearly so in a larger supercell, of 190 atoms whose images lie 12.7 Å apart, and corrected them likewise. That changed their energies by −0.24 eV at +5, −0.47 eV at +4, −0.21 eV at +3, +0.08 eV at +2, −0.13 eV at +1, −0.11 eV at 0 and +0.01 eV at −1. The results include those changes, while the structures and the relaxation that follows a capture are the first cell's. Any other charge takes the change of the nearest one that was repeated. Counting from the valence-band top, the first cell alone gave (+5/+3) at 0.72 eV; (+3/+1) at 1.79 eV; (+1/−1) at 3.83 eV. Not all of that is settled.", "The level (+3/+1) takes more than one electron at once (negative U), and there the charge +2 lies 0.83 eV higher. The level (+1/−1) takes more than one electron at once (negative U), and there the charge 0 lies 0.18 eV higher.", "At a charge of −1, it has 4 Al at 2.15 to 2.31 Å and 1 O at 2.62 Å, and one O atom has moved 2.8 Å away from it. At a charge of +1, it has 4 Al at 2.13 to 2.28 Å and 1 O at 2.50 Å, and one O atom has moved 2.4 Å away from it, and two O have formed a bond of 1.47 Å. At a charge of +3, it has 3 O at 1.77 Å, and 2 Al atoms have moved 1.5 Å away from it. At a charge of +5, it has 3 O at 1.52 Å, and 2 Al atoms have moved 1.6 to 1.7 Å away from it.", "From its element at 0 K, whatever else that would form, it costs 1.20 eV less.", "At a charge of 0 the defect can capture an electron from the conduction-band bottom, which frees 4.39 eV. The atoms then move, by 3.0 amu^½ Å in mass-weighted distance, and give 2.67 eV to phonons, so the emission peaks at 1.72 eV. Of that relaxation, 0.56 eV is the correction for the cell's size, mostly for the ions' polarisation beyond it. The motion and its forces are only those within the cell. By the forces that set off that motion, the phonons' mean energy is 86 meV, and so the Huang–Rhys factor is 31. That makes the band 1.13 eV wide at half its height in the cold, and 1.17 eV at 300 K. The two states' parabolas cross 0.28 eV up, which is the classical barrier to capture without light. Any error in HSE06's gap passes into these energies. This capture is at the level (0/−1), 3.72 eV above the valence-band top and 4.39 eV below the conduction-band bottom. That isn't among the levels above, since the state at a charge of 0 misses being stable by 0.18 eV where it comes nearest. In that state, with one unpaired electron and 86% of the atoms' spin on two O, it has 4 Al at 2.15 to 2.29 Å and 1 O at 2.61 Å, and one O atom has moved 2.6 Å away from it. Stiff modes rule the phonons' mean energy, so the Huang–Rhys factor is a lower bound. In our tests of an earlier version of this method in GaN, emission peaks were 0.15 to 0.9 eV too low, or 4 to 26% of its gap.", "At a charge of +5 the correction for the cell's size is 6.1 eV. It takes the charge as a point, and hasn't been tested here at so high a charge, so what rests on that state is less sure than usual. The study stops at a charge of +5, though the defect may have more electrons to lose. So a level may be missing, and the formation energy too high where the Fermi level is low.", "At a charge of +5, but for the move of the valence-band top to HSE06's, holes are bound hardly more deeply than in the perfect crystal, if at all, and may lie on the host. So that charge isn't counted. Whether a charge more positive than +3 is stable isn't known, since that turns on an energy that this method can't give.", "These numbers aren't settled, and are only for information. With the Fermi level at the valence-band top, the formation energy came out at 1.79 eV at a charge of +5 and 2.65 eV at +4. Counted from the valence-band top, the runs put the level (+5/+3) at 0.73 eV.", "Cl₂ is taken as no richer than at 1000 K and 1 bar, and all else is at 0 K.", "The size correction reaches 2.3 eV in the first supercell, so the energy at a charge of +3 is less sure. HSE06 often makes so wide a gap too narrow, by a few tenths of an eV or, in the widest, by over 2 eV, so levels may lie further from one edge or both than is given, and one just inside the true gap may be missed. The edges' error also passes into the formation energies of charged states, and of those with a shallow or localised carrier.", "The chemical potentials rest on energies at 0 K in r²SCAN, by our DFT code, of the elements, the host and any competing phases, each relaxed within its symmetry and searched for lower magnetic states in small cells. Those phases were picked from lists of known and predicted crystals by earlier calculations and learned potentials' estimates, so one may have been missed. Unmeasured cells that seem to be only the host with a little of the guest weren't counted.", "Between the charges +1 and −1 this Cl's Bader charge changes by only 0.02 e, so the carriers that make that difference probably lie mostly on the host's atoms."], "on HSE06": ["Our DFT code then relaxed the perfect cell and ten of the defect's structures in HSE06, on the same lattice. The perfect cell's atoms hardly moved. The valence-band top and the gap of 8.12 eV are HSE06's by our DFT code for the crystal's own cell, whose atoms were relaxed likewise, but on a k-mesh and with its symmetry kept. That widened the gap by 0.01 eV.", "The study in r²SCAN has these doubts. At a charge of +5, but for the move of the valence-band top to HSE06's, holes are bound hardly more deeply than in the perfect crystal, if at all, and may lie on the host. So that charge isn't counted. Whether a charge more positive than +3 is stable isn't known, since that turns on an energy that this method can't give. The hybrid started only from what was supplied, and from that study's structures, so a level beside a charge of +5 isn't settled here either.", "At each structure's end our DFT code searched for a lower electronic state, with the net spin free. The atoms were held in that search, so it can miss a state that is lower only once they have moved. For the states that count it found none more than 0.03 eV lower.", "Last, this hybrid relaxed the defect straight from each supplied structure. At +1, 0 and −1 that gave the state that counts, whose gain on relaxing is from there.", "With r²SCAN, VASP also relaxed the states that are stable or nearly so in a larger supercell, of 190 atoms whose images lie 12.7 Å apart, and corrected them likewise. That changed their energies by −0.24 eV at +5, −0.47 eV at +4, −0.21 eV at +3, +0.08 eV at +2, −0.13 eV at +1, −0.11 eV at 0 and +0.01 eV at −1. HSE06 wasn't run in that cell, and its energies at those charges are given the same changes. Any other charge takes the change of the nearest one that was repeated.", "As the Fermi level rises through the gap, the defect's charge seems to go from +5 to +3, then +1, then −1. (+5/+3) isn't settled, and came out 0.91 eV above the valence-band top and 7.21 eV below the conduction-band bottom. It takes more than one electron at once (negative U), and there the charge +4 lies 0.35 eV higher. (+3/+1) lies 1.65 eV above the valence-band top and 6.47 eV below the conduction-band bottom. It takes more than one electron at once (negative U), and there the charge +2 lies 0.96 eV higher. (+1/−1) lies 3.85 eV above the valence-band top and 4.27 eV below the conduction-band bottom. It takes more than one electron at once (negative U), and there the charge 0 lies 0.35 eV higher.", "Counting from the valence-band top, the study from r²SCAN's energies, in HSE06's gap of 8.11 eV on r²SCAN's structure, has (+5/+3) at 0.74 eV; (+3/+1) at 1.83 eV; (+1/−1) at 3.90 eV. Not all of that study's levels are settled.", "At a charge of −1, it has 4 Al at 2.16 to 2.31 Å and 1 O at 2.62 Å, and one O atom has moved 2.8 Å away from it. At a charge of +1, it has 4 Al at 2.13 to 2.28 Å and 1 O at 2.50 Å, and one O atom has moved 2.4 Å away from it, and two O have formed a bond of 1.42 Å. At a charge of +3, it has 3 O at 1.74 Å, and 2 Al atoms have moved 1.5 Å away from it. At a charge of +5, it has 3 O at 1.50 Å, and 2 Al atoms have moved 1.6 to 1.7 Å away from it.", "The defect's own relaxation in HSE06 gained 0.02 eV at +5, 0.05 eV at +4, 0.03 eV at +3, 0.03 eV at +2, 0.05 eV at +1, 0.01 eV at 0 and 0.01 eV at −1.", "The following capture's numbers are only for information, and aren't settled, since one of its two states isn't counted as stable. At a charge of 0 the defect can capture an electron from the conduction-band bottom, which frees 4.62 eV. The atoms then move, by 3.0 amu^½ Å in mass-weighted distance, and give 2.81 eV to phonons, so the emission peaks at 1.81 eV. Of that relaxation, 0.56 eV is the correction for the cell's size, mostly for the ions' polarisation beyond it. The motion and its forces are only those within the cell. By the forces that set off that motion, the phonons' mean energy is 88 meV, and so the Huang–Rhys factor is 32. That makes the band 1.17 eV wide at half its height in the cold, and 1.21 eV at 300 K. The two states' parabolas cross 0.29 eV up, which is the classical barrier to capture without light. Any error in HSE06's gap passes into these energies. This capture is at the level (0/−1), 3.50 eV above the valence-band top and 4.62 eV below the conduction-band bottom. That isn't among the levels above, since the state at a charge of 0 misses being stable by 0.35 eV where it comes nearest. In that state, with one unpaired electron and 85% of the atoms' spin on two O, it has 4 Al at 2.15 to 2.30 Å and 1 O at 2.62 Å, and one O atom has moved 2.6 Å away from it.", "At a charge of +5 the correction for the cell's size is 4.5 eV. It takes the charge as a point, and hasn't been tested here at so high a charge, so what rests on that state is less sure than usual. The study stops at a charge of +5, though the defect may have more electrons to lose. So a level may be missing where the Fermi level is low.", "HSE06 often makes so wide a gap too narrow, by a few tenths of an eV or, in the widest, by over 2 eV, so levels may lie further from one edge or both than is given, and one just inside the true gap may be missed."], "on DD-RSH-CAM": ["Our DFT code then relaxed the perfect cell and ten of the defect's structures in DD-RSH-CAM, on the same lattice. The perfect cell's atoms hardly moved. The valence-band top and the gap of 9.99 eV are DD-RSH-CAM's by our DFT code for the crystal's own cell, whose atoms were relaxed likewise, but on a k-mesh and with its symmetry kept. That widened the gap by 0.01 eV. DD-RSH-CAM's share of exact exchange falls from 100% at short range to 32% at long range, which is the inverse of the crystal's electronic permittivity, and is half way between at 0.3 Å.", "The study in r²SCAN has these doubts. At a charge of +5, but for the move of the valence-band top to HSE06's, holes are bound hardly more deeply than in the perfect crystal, if at all, and may lie on the host. So that charge isn't counted. Whether a charge more positive than +3 is stable isn't known, since that turns on an energy that this method can't give. The hybrid started only from what was supplied, and from that study's structures, so a level beside a charge of +5 isn't settled here either.", "At each structure's end our DFT code searched for a lower electronic state, with the net spin free. The atoms were held in that search, so it can miss a state that is lower only once they have moved. For the states that count it found none more than 0.03 eV lower.", "Last, this hybrid relaxed the defect straight from each supplied structure. At +1, 0 and −1 that gave the state that counts, whose gain on relaxing is from there.", "With r²SCAN, VASP also relaxed the states that are stable or nearly so in a larger supercell, of 190 atoms whose images lie 12.7 Å apart, and corrected them likewise. That changed their energies by −0.24 eV at +5, −0.47 eV at +4, −0.21 eV at +3, +0.08 eV at +2, −0.13 eV at +1, −0.11 eV at 0 and +0.01 eV at −1. DD-RSH-CAM wasn't run in that cell, and its energies at those charges are given the same changes. Any other charge takes the change of the nearest one that was repeated.", "As the Fermi level rises through the gap, the defect's charge seems to go from +5 to +3, then +1, then −1. (+5/+3) isn't settled, and came out 2.36 eV above the valence-band top and 7.63 eV below the conduction-band bottom. It takes more than one electron at once (negative U), and there the charge +4 lies 0.36 eV higher. (+3/+1) lies 2.68 eV above the valence-band top and 7.31 eV below the conduction-band bottom. It takes more than one electron at once (negative U), and there the charge +2 lies 0.96 eV higher. (+1/−1) lies 5.21 eV above the valence-band top and 4.78 eV below the conduction-band bottom. It takes more than one electron at once (negative U), and there the charge 0 lies 0.37 eV higher.", "Counting from the valence-band top, the study from r²SCAN's energies, in HSE06's gap of 8.1 eV, has (+5/+3) at 0.74 eV; (+3/+1) at 1.83 eV; (+1/−1) at 3.90 eV. That puts (+5/+3) 7.37 eV, (+3/+1) 6.28 eV and (+1/−1) 4.21 eV below HSE06's conduction-band bottom. Not all of that study's levels are settled.", "At a charge of −1, it has 4 Al at 2.16 to 2.32 Å and 1 O at 2.63 Å, and one O atom has moved 2.8 Å away from it. At a charge of +1, it has 4 Al at 2.13 to 2.30 Å and 1 O at 2.50 Å, and one O atom has moved 2.4 Å away from it, and two O have formed a bond of 1.40 Å. At a charge of +3, it has 3 O at 1.74 Å, and 2 Al atoms have moved 1.5 Å away from it. At a charge of +5, it has 3 O at 1.48 Å, and 2 Al atoms have moved 1.6 to 1.7 Å away from it.", "The defect's own relaxation in DD-RSH-CAM gained 0.12 eV at +5, 0.11 eV at +4, 0.08 eV at +3, 0.11 eV at +2, 0.12 eV at +1, 0.04 eV at 0 and 0.05 eV at −1.", "The following capture's numbers are only for information, and aren't settled, since one of its two states isn't counted as stable. At a charge of 0 the defect can capture an electron from the conduction-band bottom, which frees 5.15 eV. The atoms then move, by 3.2 amu^½ Å in mass-weighted distance, and give 3.11 eV to phonons, so the emission peaks at 2.04 eV. Of that relaxation, 0.57 eV is the correction for the cell's size, mostly for the ions' polarisation beyond it. The motion and its forces are only those within the cell. By the forces that set off that motion, the phonons' mean energy is 92 meV, and so the Huang–Rhys factor is 34. That makes the band 1.26 eV wide at half its height in the cold, and 1.29 eV at 300 K. The two states' parabolas cross 0.34 eV up, which is the classical barrier to capture without light. Any error in DD-RSH-CAM's gap passes into these energies. This capture is at the level (0/−1), 4.84 eV above the valence-band top and 5.15 eV below the conduction-band bottom. That isn't among the levels above, since the state at a charge of 0 misses being stable by 0.37 eV where it comes nearest. In that state, with one unpaired electron and 89% of the atoms' spin on two O, it has 4 Al at 2.16 to 2.31 Å and 2 O at 2.63 Å, and one O atom has moved 2.6 Å away from it.", "At a charge of +5 the correction for the cell's size is 4.6 eV. It takes the charge as a point, and hasn't been tested here at so high a charge, so what rests on that state is less sure than usual. The study stops at a charge of +5, though the defect may have more electrons to lose. So a level may be missing where the Fermi level is low.", "In our tests on oxides of Zn, Cd or main-group metals, DD-RSH-CAM's gap was usually wider than the measured one, in nine of them by 0.7 eV on average. So this gap may be too wide, and levels may lie nearer one edge or both than is given."]}, "run_times": ["HSE06 single point, with a search for lower states, in our DFT code (80 atoms): 145 s on 8 vCPUs (AMD EPYC).", "HSE06 relaxation, with a search for lower states, in our DFT code (80 atoms): 60 s on 8 vCPUs (AMD EPYC).", "HSE06 band edges of the host in our DFT code (10 atoms): 10 s on 16 vCPUs (AMD EPYC).", "HSE06 relaxation of the host's own cell in our DFT code (10 atoms): 27 s on 8 vCPUs (Intel Xeon).", "HSE06 band edges of the host in our DFT code (10 atoms): 23 s on 8 vCPUs (AMD EPYC).", "HSE06 relaxation, with a search for lower states, in our DFT code, 7 runs (81 atoms): 12 to 26 s each on one H200.", "DD-RSH-CAM single point, with a search for lower states, in our DFT code (80 atoms): 190 s on 8 vCPUs (AMD EPYC).", "DD-RSH-CAM relaxation, with a search for lower states, in our DFT code (80 atoms): 142 s on 8 vCPUs (AMD EPYC).", "DD-RSH-CAM band edges of the host in our DFT code (10 atoms): 16 s on 16 vCPUs (AMD EPYC).", "DD-RSH-CAM relaxation of the host's own cell in our DFT code (10 atoms): 128 s on 8 vCPUs (Intel Xeon).", "DD-RSH-CAM band edges of the host in our DFT code (10 atoms): 110 s on 8 vCPUs (Intel Xeon).", "DD-RSH-CAM relaxation, with a search for lower states, in our DFT code, 7 runs (81 atoms): 21 to 45 s each on one H200.", "HSE06 relaxation, with a search for lower states, in our DFT code, 3 runs (81 atoms): 13 to 18 s each on one H100.", "HSE06 single point, with a search for lower states, in our DFT code (81 atoms): 9 s on one H100.", "DD-RSH-CAM relaxation, with a search for lower states, in our DFT code, 3 runs (81 atoms): 19 to 24 s each on one H100.", "DD-RSH-CAM single point, with a search for lower states, in our DFT code (81 atoms): 11 s on one H100.", "HSE06 single point of a reference in our DFT code (2 atoms): 6 s on 8 vCPUs (AMD EPYC).", "r²SCAN single point, with a search for lower states, in our DFT code, 5 runs (80 to 81 atoms): 40 to 64 s each on 8 vCPUs (AMD EPYC 9755, Intel Xeon).", "r²SCAN single point of a reference in our DFT code (2 atoms): 4 s on 8 vCPUs (AMD EPYC).", "G₀W₀ of the host in our DFT code (10 atoms): 29 s on 16 vCPUs (Intel Xeon).", "G₀W₀ of a doped supercell in our DFT code, 4 runs (81 atoms): 43 to 108 s each on 16 vCPUs (AMD EPYC 9755, Intel Xeon)."]}